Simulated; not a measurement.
{"formula": "NiRu2Ir3", "space_group": "P2_1/m", "property": "electric field gradients and quadrupole couplings", "method": {"name": "r²SCAN", "program": "our DFT code", "known_error": "These runs use's own PAW data, which differ from the ground state's."}, "notes": ["The gradients are for atoms at rest. Vzz is the tensor's principal value of largest size. A coupling is the size of eQVzz/h, for the isotope's tabulated quadrupole moment Q (Stone, IAEA, INDC(NDS)-0833, 2021). A site's number counts its element's sites in the structure's order.", "Spin–orbit coupling is left out, which can move the gradients at and beside Ir. In our tests it moved some heavy elements' by next to nothing, and Bi's in Bi₂Se₃ by over half."], "caution": "Some of these results are doubtful; see the notes after them.", "values": {"sites": {"Ni": {"Vzz_1e21_V_per_m2": 1.78, "asymmetry": 0.49, "isotope": "61Ni", "quadrupole_coupling_size_MHz": 6.96, "highest_NQR_line_MHz": 3.61}, "Ru1": {"Vzz_1e21_V_per_m2": -2.48, "asymmetry": 0.85, "isotope": "101Ru", "quadrupole_coupling_size_MHz": 27.6, "highest_NQR_line_MHz": 7.48}, "Ru2": {"Vzz_1e21_V_per_m2": -1.98, "asymmetry": 0.93, "isotope": "101Ru", "quadrupole_coupling_size_MHz": 22.1, "highest_NQR_line_MHz": 5.9}, "Ir1": {"Vzz_1e21_V_per_m2": 6.04, "asymmetry": 0.45, "Vzz_axis": "at 50° to its shortest bond (to Ni)", "isotope": "191Ir", "quadrupole_coupling_size_MHz": 119, "highest_NQR_line_MHz": 61.5}, "Ir2": {"Vzz_1e21_V_per_m2": 3.05, "asymmetry": 0.43, "Vzz_axis": "at 75° to its shortest bond (to Ru)", "isotope": "191Ir", "quadrupole_coupling_size_MHz": 60.2, "highest_NQR_line_MHz": 31.0}, "Ir3": {"Vzz_1e21_V_per_m2": -5.32, "asymmetry": 0.3, "Vzz_axis": "at 37° to its shortest bond (to Ru)", "isotope": "191Ir", "quadrupole_coupling_size_MHz": 105, "highest_NQR_line_MHz": 53.3}}}, "structure": {"cell": {"a": 5.342, "b": 3.761, "c": 8.023, "beta": 90.43}, "sites": [["Ni", "2e", 0.1272, 0.25, 0.2514], ["Ru", "2e", 0.1197, 0.25, 0.5825], ["Ru", "2e", 0.6235, 0.25, 0.923], ["Ir", "2e", 0.1203, 0.25, 0.9137], ["Ir", "2e", 0.623, 0.25, 0.2483], ["Ir", "2e", 0.6294, 0.25, 0.5806]], "relaxed_in": "r²SCAN", "starting_structure": "a calculated one from the Alexandria database"}, "ground_state": {"method": "r²SCAN", "program": "our DFT code", "energy_above_hull_meV_per_atom": 45, "magnetic_order": "none"}, "notes_on_the_results": {"notes": ["By Löwdin's projections in our DFT code, Ir1's d orbitals hold 7.86 electrons, and dxy + dx²−y² − (dxz + dyz)/2 − dz² is −0.01, with z along the axis of Vzz; Ir2's d orbitals hold 7.87 electrons, and dxy + dx²−y² − (dxz + dyz)/2 − dz² is −0.08, with z along the axis of Vzz; Ir3's d orbitals hold 7.83 electrons, and dxy + dx²−y² − (dxz + dyz)/2 − dz² is 0.00, with z along the axis of Vzz. These counts move charge from anions to cations, so they compare only between sites with like neighbours, and to about 0.03 electron. A positive imbalance makes Vzz more positive, but uneven p orbitals, which aren't counted, often outweigh it.", "The gradient at Ir1, Ir2 and Ir3 is less sure than the known error says.", "The gradient at Ni is less sure than the known error says. In our repeats of gradients over 0.3 × 10²¹ V/m² that passed our other checks, our DFT code's and VASP's sizes differed by over a quarter at 17 of 48 sites of Ni, against 4% of the sites of most other elements.", "At Ni, Ru1 and Ru2, a coarser mesh of k-points may change the gradient by up to a quarter, or by 0.04 × 10²¹ V/m² where it is small.", "Where the asymmetry is near 1, Vzz's sign and axis say little."]}, "run_times": {"this_property": ["Our DFT code, r²SCAN single point with electric field gradients (12 atoms, 1,170 k-points): 27 s on 16 vCPUs (Intel Xeon).", "Our DFT code, r²SCAN single point with electric field gradients on a coarser k-mesh as a check (12 atoms, 550 k-points): 2.4 min on 4 vCPUs (Intel Xeon).", "Our DFT code, r²SCAN single point (12 atoms, 550 k-points): 35 s on 16 vCPUs (Intel Xeon).", "Together these used 26 vCPU-minutes."]}}